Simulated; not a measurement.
{"formula": "Ba8AgAu2", "space_group": "C2/m", "property": "magnetic ground state among collinear orders", "method": {"name": "r²SCAN", "program": "dft", "known_error": "On metals with no moment on V to Ni or in an f shell in our tests, it told rightly whether a magnet has a net moment or is an antiferromagnet in 4 of 7, gave moments to 7 of 18 that have no magnetic order, and made weak magnets' moments several times too large. Its competing phases and elements may have used any of our builds. Put on one zero, their energies agreed within 0.13 meV per atom in nine of ten, but about one magnetic run in fifty ended in another state."}, "notes": ["The moments are spins alone, and a site's is that within a sphere whose radius is about 0.4 of its atom's shortest bond.", "A label such as Ba1 counts that element's sites, in the structure's order.", "The values with spin–orbit coupling rest on a further run, with no atom moved and the spins started along c. All the others leave it out.", "The polarisation is averaged over about 0.1 eV.", "r²SCAN can give a metal moments that are too large, or that the real one lacks, and can choose the wrong order."], "caution": "Some of these results are doubtful; see the notes after them.", "structure": {"cell": {"a": 21.988, "b": 5.62, "c": 8.048, "beta": 99.57}, "sites": [["Ba", "4i", 0.0855, 0, 0.4102], ["Ba", "4i", 0.1698, 0, 0.9636], ["Ba", "4i", 0.285, 0, 0.6525], ["Ba", "4i", 0.45, 0, 0.1964], ["Ag", "2a", 0, 0, 0], ["Au", "4i", 0.2976, 0, 0.2531]], "relaxed_in": "r²SCAN", "starting_structure": "a calculated one from the Alexandria database"}, "values": {"magnetic_order": "ferromagnetic", "kind_of_order_is_decided_in_this_method": false, "net_moment_μB_per_formula_unit": 0.34, "magnetisation_T": 0.008, "site_moments_μB": {"Ba1": [0.08, 0.0], "Ba2": [0.03, -0.03], "Ba4": [0.08, -0.02], "Au": [0.03, -0.03]}, "spin_polarisation_at_fermi_level_percent": 9, "with_spin_orbit": {"net_spin_moment_μB_per_formula_unit": 0.31}, "without_it_on_the_same_k_points": {"net_spin_moment_μB_per_formula_unit": 0.29}, "list_of_orders": [{"order": "parallel spins", "energy_meV_per_magnetic_atom": -33}, {"order": "no moments", "energy_meV_per_magnetic_atom": 0}]}, "ground_state": {"method": "r²SCAN", "program": "dft", "energy_above_hull_meV_per_atom": 66}, "notes_on_the_results": {"notes": ["A rougher run with slight opposed spins ended close enough in energy to parallel spins that those may not be the lowest, so the kind of order isn't decided.", "By their coarse meshes of k-points, the list's energies can be several meV off.", "This is the lowest state found from seven collinear starts. The list's distances and energies, per magnetic atom, are from rougher runs with fewer k-points, on the structure relaxed from parallel spins. With the two compared states relaxed and with the full k-points, the best other state lies 37 meV per magnetic atom higher. One rougher run, whose opposed spins are slight within the atomic spheres, ended 7.8 meV per magnetic atom above parallel spins, and isn't counted among the other states. So parallel spins may lead by less or not at all. The atoms that count as magnetic here are 1/4 of the Ba.", "In its magnetic order, a distortion shifts atoms by up to 0.07 Å, which is averaged out in the structure that is given."]}}